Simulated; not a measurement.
{"formula": "C11H15N5O2", "space_group": "P-1", "property": "refractive index and optical absorption", "method": {"name": "r²SCAN+rVV10 by independent particles, moved to HSE06's gap, without excitons, local fields, phonons or spin–orbit coupling", "program": "dft", "known_error": "In our tests on three crystals of molecules or rare-gas atoms the refractive index was 6 to 9% too high, partly because their relaxed cells are denser than the measured ones."}, "notes": ["Local fields, which are strong in a molecule or a molecular ion, would lower the index most along its bonds, and can halve the birefringence, though they hardly changed a carbonate's.", "The onsets rest on HSE06's gap, which is too narrow in such crystals, and leave out excitons, which lower a real edge and so take back much of that error, or reverse it. In our two tests, that gap lay 0.3 and 0.4 eV above the measured edge of absorption.", "Coordinates of k are in the reciprocal axes of the conventional cell.", "The remaining notes are on the crystal's structure and ground state.", "In a crystal of molecules, the gap in r²SCAN+rVV10 was typically 35 to 45% narrower than by G₀W₀ in our tests."], "structure": {"cell": {"a": 7.024, "b": 9.157, "c": 9.133, "alpha": 102.24, "beta": 91.53, "gamma": 101.29}, "sites": [["C", "2i", 0.0138, 0.2206, 0.1051], ["C", "2i", 0.1486, 0.7449, 0.4391], ["C", "2i", 0.1433, 0.1505, 0.1731], ["C", "2i", 0.1758, 0.172, 0.8887], ["C", "2i", 0.2189, 0.6558, 0.3006], ["C", "2i", 0.2606, 0.6453, 0.882], ["C", "2i", 0.2824, 0.0947, 0.0848], ["C", "2i", 0.3164, 0.0584, 0.312], ["C", "2i", 0.3729, 0.5766, 0.7544], ["C", "2i", 0.3799, 0.5769, 0.3378], ["C", "2i", 0.4762, 0.5071, 0.2002], ["H", "2i", 0.0789, 0.2006, 0.4656], ["H", "2i", 0.0956, 0.5754, 0.2345], ["H", "2i", 0.1601, 0.7567, 0.7231], ["H", "2i", 0.1845, 0.1816, 0.7725], ["H", "2i", 0.1779, 0.5567, 0.9325], ["H", "2i", 0.2715, 0.7374, 0.2312], ["H", "2i", 0.2683, 0.4974, 0.6689], ["H", "2i", 0.3593, 0.725, 0.9718], ["H", "2i", 0.3197, 0.4873, 0.3967], ["H", "2i", 0.3772, 0.0251, 0.4065], ["H", "2i", 0.3662, 0.4291, 0.1176], ["H", "2i", 0.4445, 0.6673, 0.7011], ["H", "2i", 0.4553, 0.4026, 0.8547], ["H", "2i", 0.4905, 0.6591, 0.4166], ["H", "2i", 0.4899, 0.0147, 0.8545], ["O", "2i", 0.0405, 0.2622, 0.5653], ["O", "2i", 0.2588, 0.8185, 0.5478], ["N", "2i", 0.0368, 0.2315, 0.9612], ["N", "2i", 0.1263, 0.7231, 0.8204], ["N", "2i", 0.167, 0.1265, 0.3159], ["N", "2i", 0.3039, 0.1015, 0.9406], ["N", "2i", 0.3912, 0.036, 0.1755]], "relaxed_in": "r²SCAN+rVV10", "starting_structure": "a measured one from the Crystallography Open Database"}, "values": {"refractive_index_at_long_wavelengths": 1.72, "electronic_permittivity": 2.97, "refractive_index_at_589_nm": 1.76, "refractive_index_at_589_nm_by_polarisation": {"at 40° from b": 1.55, "at 3° from c": 1.8, "at 26° from a": 1.91}, "birefringence_at_long_wavelengths": 0.31, "birefringence_at_589_nm": 0.358, "abbe_number": 25, "onset_of_direct_absorption_at_1_per_μm_eV": 4.42, "onset_above_band_gap_eV": 0.02, "onset_of_direct_absorption_at_10_per_μm_eV": 4.42, "direct_absorption_at_589_nm_per_μm": 0, "efficiency_of_an_ideal_solar_cell_0.5_μm_thick_by_direct_absorption_percent": 0.0}, "ground_state": {"method": "r²SCAN+rVV10", "program": "dft", "energy_above_hull_meV_per_atom": 142, "magnetic_order": "none"}, "notes_on_the_results": {"notes": ["Every transition is moved up by 0.81 eV, which makes the least direct gap 4.42 eV, as in HSE06. The band gap in HSE06 is 4.39 eV, and without phonons nothing is absorbed between the two.", "The transition across r²SCAN+rVV10's least direct gap, at a point near k = (0.44, −0.01, 0.21), is allowed: its Kane energy 2|p|²/m is 1.13 eV, as a mean over polarisations.", "Some polarisation reaches 1 per μm at 4.42 eV, and each has done so by 5.39 eV. But they don't all reach it at once until 5.70 eV.", "Up to 11 eV, the mean ε₂, smoothed by 0.1 eV, has 6 peaks, of which the lowest in energy and the most prominent are 2.9 at 4.6 eV, 2.6 at 6.1 eV, 1.8 at 7.3 eV and 1.6 at 7.8 eV.", "The remaining notes are on the crystal's structure and ground state.", "Its volume ends 6% smaller than in the measured structure from which it began. The calculation leaves out thermal and zero-point expansion."]}, "run_times": {"this_property": ["HSE06 single point with band energies (66 atoms, 12 k-points, bands at 8 k-points): 62 s on 16 vCPUs (Intel Xeon).", "r²SCAN+rVV10 single point with independent-particle optics (66 atoms, 36 k-points, 242 bands, k·p interpolation between the k-points): 82 s on 16 vCPUs (Intel Xeon).", "r²SCAN+rVV10 single point with independent-particle optics (66 atoms, 36 k-points, 1 k-point for the optics, 95 empty bands): 54 s on 16 vCPUs (Intel Xeon).", "Together these used 53 vCPU-minutes."]}}